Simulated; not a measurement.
{"material": "amorphous Co₅₅B₂₂Hf₁₈Sc₅", "nominal_atomic_percent": {"B": 22.0, "Co": 55.0, "Hf": 18.0, "Sc": 5.0}, "how_its_cells_were_made": "The learned potential PET-OMat-S 1.0 cooled 4 melts of about 100 atoms (starting temperature 3800 to 4300 K) at 110 to 120 K/ps, with its pressure corrected to DFT's, to 45% of their starting temperature, and then to 300 K in a few ps. VASP, in r²SCAN at one k-point, with collinear spin from a ferromagnetic start, then relaxed each glass's atoms and volume at 0 K. So fast a quench leaves more disorder than a real glass has, and the composition may really crystallise or unmix.", "cell": "Number 2 of 4. One cell's values scatter about the glass's.", "atoms_in_the_cell": {"B": 22, "Co": 55, "Hf": 18, "Sc": 5}, "structure": {"method": "A learned potential's quench, relaxed in r²SCAN by VASP.", "cubic_cell_side_angstrom": 10.594, "positions_angstrom": {"B": [[0.19, 6.28, 5.1], [6.46, 3.59, 0.88], [6.25, 7.26, 10.36], [2.43, 8.93, 8.38], [3.24, 7.35, 8.34], [0.19, 0.77, 1.07], [7.94, 2.9, 1.44], [3.33, 5.86, 2.35], [5.03, 0.95, 2.95], [4.77, 8.19, 5.8], [3.38, 3.33, 0.24], [4.48, 3.73, 7.66], [4.95, 4.91, 8.79], [3.77, 8.68, 2.48], [0.74, 7.69, 2.39], [8.01, 6.27, 7.26], [2.13, 2.6, 2.66], [8.99, 8.08, 10.32], [8.34, 0.43, 5.12], [7.17, 9.13, 2.8], [7.95, 5.29, 3.48], [3.75, 1.58, 10.51]], "Co": [[5.1, 6.91, 8.84], [8.67, 9.69, 8.95], [1.67, 6.24, 3.59], [0.57, 5.96, 1.24], [8.19, 6.82, 5.25], [8.84, 1.48, 0.14], [4.33, 8.83, 7.55], [6.58, 3.99, 7.97], [2.96, 3.26, 6.41], [9.29, 2.94, 7.53], [4.79, 1.62, 5.01], [2.6, 7.51, 1.63], [0.78, 9.77, 7.66], [5.15, 1.94, 7.33], [1.76, 5.33, 6.13], [8.47, 9.2, 4.46], [6.64, 7.69, 6.92], [5.38, 9.67, 2.29], [0.23, 9.73, 2.32], [5.54, 3.63, 5.74], [4.84, 4.53, 1.56], [1.82, 2.11, 0.55], [3.14, 5.28, 7.95], [2.01, 8.79, 3.61], [7.86, 7.23, 3.0], [8.64, 4.96, 8.64], [4.86, 0.48, 9.05], [2.3, 4.29, 1.65], [10.13, 6.43, 9.78], [9.53, 7.89, 1.61], [7.26, 8.59, 0.75], [9.87, 5.81, 3.27], [6.63, 0.23, 3.95], [9.25, 0.45, 6.9], [0.49, 1.64, 2.87], [2.6, 0.06, 9.66], [1.29, 7.02, 8.35], [6.21, 8.19, 4.47], [7.83, 3.39, 10.05], [4.0, 2.33, 1.97], [0.8, 2.07, 6.72], [10.18, 5.71, 6.95], [8.95, 3.57, 3.16], [5.19, 3.03, 9.91], [6.41, 9.22, 8.95], [7.23, 1.93, 5.96], [3.89, 7.15, 4.1], [9.36, 9.98, 0.49], [9.4, 2.09, 4.99], [2.55, 1.65, 4.41], [7.74, 7.16, 9.09], [3.02, 2.54, 8.81], [6.17, 5.27, 10.23], [10.37, 7.96, 4.18], [6.11, 5.55, 4.05]], "Hf": [[5.01, 5.94, 6.36], [0.98, 8.64, 10.43], [6.42, 10.12, 6.42], [8.23, 5.66, 0.99], [4.25, 8.86, 10.48], [2.1, 7.89, 6.02], [9.54, 8.24, 6.96], [2.92, 0.52, 7.07], [3.65, 4.23, 4.03], [10.35, 3.38, 1.12], [6.45, 3.03, 3.3], [7.41, 1.43, 8.54], [3.18, 5.86, 10.41], [4.01, 9.91, 4.47], [2.58, 0.12, 1.84], [0.43, 10.53, 4.97], [8.11, 4.35, 5.71], [5.49, 6.98, 2.03]], "Sc": [[8.72, 0.78, 2.69], [6.2, 0.86, 0.74], [0.65, 3.76, 4.5], [0.2, 1.15, 9.13], [0.9, 4.18, 8.71]]}}, "density": {"method": "The volume that VASP's r²SCAN gave after the learned potential's quench.", "known_error": "Against 31 measured amorphous metals it was 3% high on average, and its root-mean-square error in a change was 9%.", "g_per_cm3": 9.66}}